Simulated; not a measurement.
{"formula": "Ba2IrO4", "space_group": "P4/mmm", "property": "Bader charges", "method": {"name": "r²SCAN, with Bader's analysis of the density", "program": "our DFT code", "known_error": "In our tests on over 100 crystals, our DFT code's and VASP's mean charges of an element differed by 0.01 e in the median, and by about 0.3 e at most, in perchlorates, where our DFT code's match a calculation with all the electrons."}, "notes": ["A Bader charge is not an oxidation state: in a salt it's usually smaller, and in an alloy it also counts how the atoms share the space.", "Our own script averages the atoms' charges, and gives any maximum of the density on a bond between two like atoms of a non-metal or metalloid to those atoms.", "The values leave out spin–orbit coupling.", "The remaining notes are on the crystal's structure and ground state.", "With spin–orbit coupling a gap in r²SCAN is usually too narrow, so it needn't be nearer the real one than the gap without.", "The magnetic orders were compared without spin–orbit coupling, which is strong on Ir, and can change which is lowest.", "r²SCAN can choose the wrong magnetic order, or give one to a crystal that really has none."], "caution": "The crystal's structure or ground state is in some doubt; see the notes after the results.", "values": {"mean_charges_e": {"Ba": 1.6, "Ir": 1.38, "O": -1.15}, "mean_basin_volumes_Å3": {"Ba": 24.3, "Ir": 16.9, "O": 15.7}}, "structure": {"cell": {"a": 6.075, "c": 3.635}, "sites": [["Ba", "2e", 0, 0.5, 0.5], ["Ir", "1a", 0, 0, 0], ["O", "4j", 0.2221, 0.2221, 0]], "relaxed_in": "r²SCAN", "starting_structure": "a calculated one from the Alexandria database"}, "ground_state": {"method": "r²SCAN", "program": "our DFT code", "energy_above_hull_meV_per_atom": 20, "magnetic_order": "antiferromagnetic"}, "notes_on_the_results": {"notes": ["The basins leave out 4% of the cell, where the density is under 0.001 electrons per bohr³.", "The remaining notes are on the crystal's structure and ground state.", "Another structure of this formula, one built by analogy with a form of Sr₂IrO₄, in space group I4_1/acd, lies 8 meV per atom below the crystal.", "Another structure of this formula, one from the Materials Project in space group I4/mmm, lies 6 meV per atom below the crystal.", "Without a U, the gap in r²SCAN of a compound with moments on an open d shell can be several times too narrow."]}, "run_times": {"this_property": ["Our DFT code, r²SCAN single point with Bader charges (14 atoms, 150 k-points, spin-polarised): 25 s on 4 vCPUs (AMD EPYC)."]}}